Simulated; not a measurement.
{"formula": "Sc5CSe4", "space_group": "I4/mmm", "property": "optical response and colour of a metal", "method": {"name": "r²SCAN", "program": "dft", "known_error": "In our tests on 21 metals, its reflectance near 633 nm missed the measured one by 4 percentage points in the median, but by 19 to 28 in copper, TiN and AuAl₂, and in an earlier test by 38 in VN."}, "notes": ["The spectrum is that of independent particles, without local fields or spin–orbit coupling. The free electrons' damping isn't calculated, but taken as 0.1 eV. The transitions between bands are smeared by 0.1 eV, and their lifetimes, which would smooth peaks and dips, are left out.", "A reflectance is a flat surface's at normal incidence, and the colour is that of its mirror reflection in daylight. They and ε are means over polarisations. The film is free-standing and has that mean ε, and the sunlight is AM1.5G. The sphere is far smaller than the wavelength, and a value for a range is a mean over photon energy. The dip is the lowest clear local minimum from 390 to 750 nm, and its place is only rough.", "The lowest plasmon is taken as the first energy at which ε₁ rises through zero with an ε₂ under 2, or under 5 if that zero is sharp. The strongest peak of energy loss can lie far higher."], "values": {"unscreened_plasma_energy_of_free_electrons_eV": 3.77, "least_unscreened_plasma_energy_over_polarisations_eV": 1.18, "polarisation_of_plasmon_and_onset": "across c", "lowest_plasmon_eV": 1.77, "interband_onset_eV": null, "width_of_clear_window_above_plasmon_eV": 0.0, "reflectance_percent": {"450 nm": 23, "550 nm": 24, "633 nm": 20, "650 nm": 19}, "permittivity_at_633_nm": {"ε1": 4.7, "ε2": 4.7}, "dip_in_reflectance": {"wavelength_nm": 650, "reflectance_percent": 19}, "interband_ε2": {"0.5 eV": 31, "0.75 eV": 12, "1 eV": 4.0, "1.25 eV": 1.9, "1.5 eV": 2.3, "2 eV": 4.5, "3 eV": 5.0, "5 eV": 7.8}, "colour_CIELAB": {"L*": 55, "a*": -4, "b*": -1, "C*": 4}, "sunlight_absorbed_by_an_opaque_piece_percent": 57, "daylight_through_a_10_nm_film_percent": 59, "width_of_hyperbolic_range_eV": 0.74, "absorption_of_a_small_sphere_in_water_um2_per_um3": {"400 to 700 nm": 12, "700 to 1350 nm": 18}, "mean_interband_ε2_from_800_to_2500_nm": 8.6}, "structure": {"cell": {"a": 3.733, "c": 27.412}, "sites": [["Sc", "2a", 0, 0, 0], ["Sc", "4e", 0, 0, 0.2074], ["Sc", "4e", 0, 0, 0.4218], ["C", "2b", 0, 0, 0.5], ["Se", "4e", 0, 0, 0.0993], ["Se", "4e", 0, 0, 0.3069]], "relaxed_in": "r²SCAN", "starting_structure": "a calculated one from the Alexandria database"}, "ground_state": {"method": "r²SCAN", "program": "dft", "energy_above_hull_meV_per_atom": 88, "magnetic_order": "none"}, "notes_on_the_results": {"notes": ["The free electrons' plasma energy is 3.77 eV (4.5 across c and 1.2 along c). The plasmon is given for light polarised across c, where the crystal conducts best. With the transitions between bands, the lowest plasmon lies at 1.77 eV, where that polarisation's ε₁ rises through zero and ε₂, with the free electrons' part, is 1.8. By axis, the lowest plasmons are: 1.77 eV across c and 0.82 eV (a zero at 0.18 eV is too damped) along c.", "Up to 8 eV, the mean ε₂ of the transitions between bands has local peaks of 31 at 0.5 eV and 8.5 at 5.7 eV. For light polarised across c, the ε₂ of the transitions between bands is already over 1 at 0.3 eV, the lowest energy that is looked at, so no onset is given. It is over 1 at the plasmon, so no clear window, in which it would stay under 1, opens there.", "At 633 nm, by axis, ε is 2.3 + 2.1i across c and 9.3 + 9.9i along c. Depending on the polarisation, it reflects 11% across c and 37% along c, a contrast of 25 points by the unrounded values.", "Between 0.5 and 5 eV, a small sphere of it in water absorbs with its most prominent peak at 1.54 eV, where its cross-section for each volume is 52 μm² per μm³ and ε is −3.3 + 2.1i for the polarisation that absorbs most. The sphere's plasmon needs ε₁ near −3.5 and a small ε₂.", "From 0.88 eV to 1.62 eV the crystal is hyperbolic: ε₁ is negative for one polarisation and positive for another, and in both larger in size than ε₂. The loss matters least at 1.16 eV, where ε is −13 + 3.9i across c and 8.5 + 1.5i along c. Its lower end is set by the positive ε₁, and just beyond it ε is 2.4 + 2.5i along c. Its upper end is set by the negative ε₁, and just beyond it ε is −1.9 + 2.0i across c.", "The remaining notes are on the crystal's structure and ground state.", "Another structure of this formula, one from OQMD in space group I4/m, lies 58 meV per atom below the crystal."]}, "run_times": {"this_property": ["r²SCAN single point with independent-particle optics (10 atoms, 324 k-points, 162-point k-mesh for the optics, 145 bands, k·p interpolation between the k-points): 2.1 min on 4 vCPUs (Intel Xeon)."]}}